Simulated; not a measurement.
{"fragment": "CH3OH", "formula": "CH4O", "covered_by": "CH2CHCH2*, 3 in the cell, or 3.0 a nm²", "face": "Rh(111)", "about": "Part of a network of reactions for the thermal atomic layer deposition of Rh on itself. The slab was cut from the crystal at rev-vdW-DF2's lattice (a = 3.811 Å), and is 6.6 Å thick, with its lowest 50% of atoms held. In rev-vdW-DF2's tests of this slab with Cl, CO and an adatom, a finer k-mesh than the energies' moved an energy of adsorption by up to 0.01 eV (0.6%), a wider cell (where the site was the same) by 0.04 eV (2.1%), and more held layers by 0.06 eV (3.0%), where the percentages are of those energies' mean size. The clean slab has no moment in rev-vdW-DF2, but r²SCAN+rVV10 has a magnetic state that is 3 meV an atom lower, which isn't used.", "method": "Plane-wave PAW DFT in our DFT code. rev-vdW-DF2 made the structures and vibrations, from starts that learned potentials proposed, and r²SCAN+rVV10, optB88-vdW and RPBE are single points on those structures. optB88-vdW is close kin to rev-vdW-DF2, so their agreement shows little. RPBE has no dispersion, so it binds large fragments too weakly, to the slab and to each other. A star marks what is adsorbed. Energies are electronic, with no zero-point energy unless they say so. PET-MAD ran with D3 dispersion. The slab is Rh64, with its lowest 32 atoms held, in a cell of 1.01 nm² by 25 Å, with a dipole correction. Its k-mesh is 2×2 shifted for structures and 3×3 shifted for energies, which are extrapolated from a Gaussian smearing of 0.2 eV. Each energy had a search for lower electronic states. rev-vdW-DF2's also tested for a magnet, and the other methods have spin only where it found one. In a bond or a structure the slab's atoms are marked (s) and the layer's (l), and z is from the slab's highest atom under the layer alone. Atoms count as bonded within 1.22 times the sum of their covalent radii plus 0.1 Å, and hollows of different stacking aren't told apart. Wavenumbers are with the slab held still, so by the reduced mass the stretch of a bond to one of its atoms is too low, by up to about half where that atom is much the lighter. The layer is held still too, so the stretch of a heavy atom's bond to one of its light atoms can be several times too low. The layer's copies are spectators, and whatever the equation names is added to them. Every structure has that same count, which stay whole on the slab but are arranged anew, and its energy is taken against the layer alone, as its own search arranged it, which needn't be the lowest way. What is added can squeeze the spectators into the rest of a small cell, which can cost more than on a wide face at this coverage. Only a metal atom that is added, bare or in a complex, may bond to spectators, and not if one of its ligands is their like. Any other bond to one counts as another species, and so as another step. Whether such a layer would form, or last at a process's temperature, isn't tested here.", "the_layer_alone_in_rev-vdW-DF2": {"copies_by_their_bonds": {"C to 1 Rh (×3)": 3}}, "known_errors": ["Against 9 binding energies of H, O and small molecules on Ru, Rh and Ir, derived from measurements, the mean absolute error was 0.33 eV (29% of the mean size) in rev-vdW-DF2, 0.49 (43%) in r²SCAN+rVV10, 0.33 (29%) in optB88-vdW and 0.29 (25%) in RPBE. In rev-vdW-DF2, all of them were too strong. RPBE's error is mostly that of NH₃ and two alkanes, which it binds too weakly or not at all. In rev-vdW-DF2, 7 differences between them of over 0.2 eV (0.61 on average) were 25% off, and 100% had the right sign. So rev-vdW-DF2 missed our pass mark (0.2 eV and 25%, with differences under 50% off and 85% right in sign). Trends between faces are barely tested. No measured case had a halogen, a precursor or a large ligand, or was on Mo or a compound.", "That check is of clean faces. Among spectators only two values were checked, water's binding among O on Ru and CO's barrier to burning among O on Rh (with 0.44 of a layer, against the measured 0.5), and the mean absolute error was 0.18 eV (20% of the mean size) in rev-vdW-DF2, 0.33 (37%) in r²SCAN+rVV10, 0.18 (21%) in optB88-vdW and 0.27 (30%) in RPBE. These are too few for a pass.", "A lower arrangement may exist. A fragment that is no step's reactant has seldom had such a start.", "Of 161 random states and tops on covered faces, a search twice as long from another seed found one lower by over 0.1 eV for 29 (18%), by 1.12 eV at most, and only a higher one for 25. It found one for 1 of the 2 that had none.", "In 14 random cases with no spin in the narrower cells, VASP's r²SCAN+rVV10 gave the saddles' heights over their two ends within 0.008 eV of this program's on average (1.0% of their mean size), and 0.04 eV at worst."], "search": "The learned potential PET-MAD relaxed 72 starts, and then 32 changes to the lowest. Another learned potential relaxed the lowest again. DFT relaxed 5 of the proposed structures.", "reaction": "CH3OH(g) → CH3OH*", "its_energy_eV": {"covered": {"rev-vdW-DF2": -0.48, "r²SCAN+rVV10": -0.58, "optB88-vdW": -0.55, "RPBE": 0.23, "range": "0.81 eV, 176% of their mean size (0.10 eV without RPBE)", "signs": "differ, but only by RPBE's"}, "clean": {"rev-vdW-DF2": -0.66, "r²SCAN+rVV10": -0.82, "optB88-vdW": -0.7, "RPBE": -0.03}}, "rise_from_the_clean_face_eV": {"rev-vdW-DF2": 0.18, "r²SCAN+rVV10": 0.24, "optB88-vdW": 0.15, "RPBE": 0.25, "range": "0.10 eV, 49% of their mean size (0.09 eV without RPBE)", "signs": "agree"}, "in_rev-vdW-DF2": {"bonded": "no bond to the slab", "bonded_on_the_clean_face": "O to 1 Rh", "bonds_to_the_slab_Å": "none, and the nearest contact is 2.50 Å", "own_bonds_Å": {"C1–H2": 1.1, "C1–H3": 1.11, "C1–H4": 1.1, "C1–O5": 1.43, "O5–H6": 0.99}, "bader_charge_e": -0.07, "bader_charges_e": {"C1": 0.49, "H2": -0.01, "H3": -0.01, "H4": 0.01, "O5": -1.07, "H6": 0.51}, "work_function_eV": {"the_layer_alone": 4.13, "with_it": 4.29}, "wavenumbers_cm-1": "38 47 75 79 104 134 447 1001 1052 1128 1325 1406 1430 1445 2852 2920 3005 3291", "to_the_nearest_spectators_Å": ["H3–H(l) 2.45", "O5–H(l) 2.61", "O5–H(l) 2.75"], "structure_Å": "C1 0.00 0.00 3.35; H2 0.99 -0.28 3.74; H3 0.13 0.81 2.60; H4 -0.62 0.37 4.17; O5 -0.68 -1.12 2.78; H6 -0.22 -1.35 1.93; H(l) -0.94 3.01 2.50; H(l) -3.20 -1.66 2.42; H(l) -1.25 -3.76 2.28"}, "notes": ["CH3OH* is bound differently on the clean face (O to 1 Rh), so the two faces' values are of unlike states."], "run_times": ["a search for a fragment's layers with the learned potential PET-MAD (136 atoms): 3,012 s on 16 vCPUs (AMD EPYC).", "anneals by molecular dynamics, and relaxations with a learned potential, and not DFT (88 atoms): 107 s on one shared H100.", "relaxations with a learned potential, and not DFT, 2 runs (88 to 94 atoms): 1 to 2 s each on one shared H100.", "rev-vdW-DF2 relaxation of a slab in our DFT code, 10 runs (88 to 94 atoms): 83 to 705 s each on 16 vCPUs (AMD EPYC, Intel Xeon).", "rev-vdW-DF2 single point on a slab in our DFT code, with a search for lower electronic states, 3 runs (88 to 94 atoms): 38 to 322 s each on 16 vCPUs (AMD EPYC).", "a search for a fragment's poses with the learned potential PET-MAD (70 atoms): 238 s on 16 vCPUs (AMD EPYC).", "a search for a fragment's poses among spectators with the learned potential PET-MAD (94 atoms): 507 s on 16 vCPUs (AMD EPYC).", "r²SCAN+rVV10 single point on a slab in our DFT code, with a search for lower electronic states, 2 runs (88 to 94 atoms): 129 to 439 s each on 16 vCPUs (AMD EPYC, Intel Xeon).", "optB88-vdW single point on a slab in our DFT code, with a search for lower electronic states, 2 runs (88 to 94 atoms): 55 to 103 s each on 16 vCPUs (AMD EPYC).", "RPBE single point on a slab in our DFT code, with a search for lower electronic states, 2 runs (88 to 94 atoms): 44 to 53 s each on 16 vCPUs (AMD EPYC).", "rev-vdW-DF2 force constants of an adsorbate by finite differences in our DFT code (94 atoms): 1,697 s on 16 vCPUs (Intel Xeon)."]}